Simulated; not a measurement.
{"formula": "Ba3Sr2CaO6", "space_group": "C2/m", "property": "elastic stiffness", "method": {"name": "r²SCAN, from the stresses under strains of about 1% with the atoms relaxed, at 0 K", "program": "dft", "known_error": "In our tests of r²SCAN on semiconductors and insulators without moments, the bulk modulus was typically 6% from the measured one (167 crystals), and the shear modulus 4%, mostly too high (57)."}, "notes": ["The constants are the independent ones, in Voigt's notation, with x along a and y in the plane of a and b.", "The first three moduli are a polycrystal's, as Hill's means of Reuss's and Voigt's bounds, and they give the sound speeds and the Debye temperature. The hydrostatic bulk modulus is a single crystal's, in the limit of zero pressure. The minimum conductivity is Cahill's estimate of what vibrations alone would carry in the same solid fully disordered, at high temperature, and isn't the crystal's.", "An elastically stable crystal can still have unstable vibrations.", "The remaining notes are on the crystal's structure and ground state.", "The gap in r²SCAN is typically 20 to 30% too narrow, by our tests."], "values": {"bulk_modulus_GPa": 84.8, "shear_modulus_GPa": 46.9, "young_modulus_GPa": 119, "poisson_ratio": 0.27, "elastically_stable": true, "elastic_constants_GPa": {"C11": 142, "C12": 53.4, "C13": 54.9, "C22": 142, "C23": 54.9, "C33": 153, "C44": 49.6, "C55": 50.1, "C66": 44.2, "C15": -3.6, "C25": 3.6, "C35": 0.0, "C46": 3.7}, "density_g_per_cm3": 5.4, "hydrostatic_bulk_modulus_GPa": 84.7, "bulk_modulus_bounds_GPa": [84.7, 84.8], "shear_modulus_bounds_GPa": [46.7, 47.0], "universal_anisotropy_index": 0.04, "bulk_over_shear_modulus": 1.81, "young_moduli_along_x_y_z_GPa": [113, 112, 122], "linear_compressibilities_along_x_y_z_per_TPa": [4.09, 4.12, 3.59], "longitudinal_sound_speed_km_per_s": 5.22, "transverse_sound_speed_km_per_s": 2.95, "mean_sound_speed_km_per_s": 3.28, "debye_temperature_K": 369, "minimum_lattice_thermal_conductivity_W_per_m_K": 0.88}, "structure": {"cell": {"a": 6.465, "b": 11.194, "c": 6.517, "beta": 109.3}, "sites": [["Ba", "2a", 0, 0, 0], ["Ba", "4g", 0, 0.3344, 0], ["Sr", "4h", 0, 0.167, 0.5], ["Ca", "2d", 0, 0.5, 0.5], ["O", "4i", 0.2537, 0, 0.7302], ["O", "8j", 0.2376, 0.3387, 0.7288]], "relaxed_in": "r²SCAN", "starting_structure": "a calculated one from the Alexandria database"}, "ground_state": {"method": "r²SCAN", "program": "dft", "energy_above_hull_meV_per_atom": 54, "magnetic_order": "none"}, "run_times": {"this_property": ["r²SCAN relaxation in a fixed cell for the elastic constants, 8 runs (12 atoms, 84 k-points, 3 steps): 7 to 15 s each on 16 vCPUs (AMD EPYC), summing to 94 s."]}}